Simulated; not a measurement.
{"formula": "K2BaPu3O12", "space_group": "P-1", "property": "magnetic ordering temperature, exchange couplings and magnons", "method": {"name": "r²SCAN+U (U = 1 eV on Pu) fit to collinear orders' energies, with a classical Monte Carlo", "program": "The DFT code and UppASD 6.0.2", "known_error": "Our tests had too few crystals with such spins to give its error."}, "notes": ["These values belong to the calculated collinear order, which may well not be the real one, and another order would have others.", "The couplings are from the energies of collinear orders, with the relaxed crystal held. 27 runs were made, in cells of up to 36 atoms. The k-meshes have 18 to 36 points.", "The Curie–Weiss temperature is much rougher than an ordering temperature, and can have the wrong sign where couplings compete.", "With a U the couplings and magnons may still be too strong. Classical spins order too low, which can hide that in the temperature.", "An element's sites are numbered as they come in the structure.", "The remaining notes are on the crystal's structure and ground state.", "The crystal's structure is within 0.1 Å of space group C2/m.", "With spin–orbit coupling a gap in r²SCAN+U is usually too narrow, so it needn't be nearer the real one than the gap without.", "r²SCAN+U can choose the wrong magnetic order, or give one to a crystal that really has none.", "With a U, an order of the f orbitals can distort a crystal far more than it really does."], "caution": "The crystal's structure or ground state is in some doubt; see the notes after the results.", "values": {"curie_temperature_K": null}, "structure": {"cell": {"a": 7.208, "b": 7.227, "c": 7.56, "alpha": 65.09, "beta": 65, "gamma": 68.22}, "sites": [["K", "2i", 0.4165, 0.417, 0.3316], ["Ba", "1a", 0, 0, 0], ["Pu", "1b", 0, 0, 0.5], ["Pu", "1c", 0, 0.5, 0], ["Pu", "1d", 0.5, 0, 0], ["O", "2i", 0.1179, 0.7359, 0.7414], ["O", "2i", 0.1353, 0.1459, 0.526], ["O", "2i", 0.1346, 0.5496, 0.1268], ["O", "2i", 0.2653, 0.2711, 0.8964], ["O", "2i", 0.268, 0.8808, 0.2487], ["O", "2i", 0.4546, 0.8729, 0.8637]], "relaxed_in": "r²SCAN+U (U = 1 eV on Pu)", "starting_structure": "a calculated one from the Alexandria database"}, "ground_state": {"method": "r²SCAN+U", "program": "dft", "energy_above_hull_meV_per_atom": 67, "magnetic_order": "ferrimagnetic", "kind_of_order_is_decided_in_this_method": false}, "notes_on_the_results": {"notes": ["Because of the f moments of Pu, none of the figures below is given as a value.", "They are fitted to E = −Σ J e·e over pairs of unit vectors, so a positive J favours parallel spins. There are 16 couplings, out to 7.6 Å, which take in those of longer bonds. Of the couplings, 11 are too small to tell from none, and taken as none. The fit has no separate term for 2 bonds within that reach, the shortest at 7.56 Å, so their couplings are either missing or taken in by others. The fit misses the energies by 0.32 meV per spin, where those energies span 11 meV per spin. With only 7 of the couplings it misses by 0.38, so the others may be standing in for something else, and the results are rough. The spins are Pu2 1.0, Pu3 1.0 and Pu1 2.0 μB, by the orders' net moments. Spin–orbit coupling is left out, and the functional describes the f moments of Pu badly, so what follows may be far from the truth.", "The chief couplings in meV, each with the first atom's number of such neighbours and how their spins lie: Pu3–Pu1 −0.73 (2 at 3.97 Å, opposed); Pu2–Pu1 +4.40 (2 at 3.98 Å, parallel); Pu2–Pu3 −3.23 (2 at 4.05 Å, opposed), −0.37 (2 at 6.84 Å, opposed); Pu2–Pu2 +0.67 (2 at 7.21 Å, parallel).", "All of one atom's couplings add up to: Pu2 +17.3, Pu3 +8.64, Pu1 +10.3 meV. In such a sum each counts as positive where it favours this order. In the model, parallel spins lie 5.8 meV per spin above this order, with the structure held.", "In the model this order is stable against every small turn, so no spiral, canting or other order lies lower.", "In a classical Monte Carlo (UppASD) it orders at 26 K, against 49 K in mean field. The Curie–Weiss temperature is +11 K for these classical spins. In a ferrimagnet the Curie–Weiss temperature describes only the susceptibility far above the transition, and says little about the transition itself.", "Magnons, by UppASD's linear spin-wave theory without anisotropy: their band is 42 meV wide, and the stiffness D of ħω = Dq² is 76 meV Å², the geometric mean of three principal values that run from 19 to 200. That is an exchange stiffness A of 0.19 pJ/m.", "With the same couplings, quantum spins that all had one S would have mean-field and Curie–Weiss temperatures (S + 1)/S times as large as these classical ones. But the model's moments differ in size, and if the real spins do too, no such factor holds.", "The remaining notes are on the crystal's structure and ground state.", "The crystal's relaxation began in space group R-3m with 18 atoms in the primitive cell, and didn't keep that symmetry.", "The ground state's moments on plutonium are the spins alone, without the orbital moments that spin–orbit coupling brings. The real moments on plutonium, and their order, may be quite different, or they may vanish.", "The magnetic order is undecided, since the lowest states are too close to rank with confidence."]}, "run_times": {"this_property": ["r²SCAN+U single point, 27 runs (spin-polarised): from 29 s to 4.2 min (both of those: 36 atoms, 18 k-points) on 16 vCPUs, summing to 50 min.", "UppASD, classical Heisenberg Monte Carlo temperature scan with the model's ground state and spin waves (3 spins and 9 couplings per cell, supercells of some thousands of spins): 19 s on 16 vCPUs (Intel Xeon).", "Together these used 13 vCPU-hours."]}}